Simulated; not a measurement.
{"material": "amorphous Fe₆₉Nb₁₈B₁₃", "nominal_atomic_percent": {"B": 13.0, "Fe": 69.0, "Nb": 18.0}, "how_its_cells_were_made": "The learned potential PET-OMat-S 1.0 cooled 4 melts of about 100 atoms (starting temperature 2800 to 3500 K) at 78 to 96 K/ps, with its pressure corrected to DFT's, to 45% of their starting temperature, and then to 300 K in a few ps. VASP, in r²SCAN at one k-point, with collinear spin from a ferromagnetic start, then relaxed each glass's atoms and volume at 0 K. So fast a quench leaves more disorder than a real glass has, and the composition may really crystallise or unmix.", "cell": "Number 3 of 4. One cell's values scatter about the glass's.", "atoms_in_the_cell": {"B": 13, "Fe": 67, "Nb": 17}, "structure": {"method": "A learned potential's quench, relaxed in r²SCAN by VASP.", "cubic_cell_side_angstrom": 10.544, "positions_angstrom": {"B": [[5.25, 5.85, 9.21], [2.81, 5.21, 6.81], [6.18, 9.62, 2.23], [3.62, 2.31, 8.18], [7.87, 3.0, 4.4], [2.76, 9.9, 10.24], [4.57, 3.69, 4.28], [8.74, 9.95, 4.96], [2.92, 1.94, 6.67], [9.41, 3.66, 0.47], [4.47, 10.54, 5.12], [6.56, 4.78, 9.91], [9.5, 4.68, 7.83]], "Fe": [[8.23, 3.47, 6.43], [3.18, 4.33, 2.75], [7.95, 9.39, 1.05], [8.72, 5.62, 10.07], [0.39, 6.97, 2.85], [10.04, 7.68, 0.28], [0.82, 3.31, 1.32], [6.34, 4.47, 5.32], [4.83, 8.59, 6.3], [1.12, 1.69, 5.95], [0.23, 10.1, 0.03], [8.01, 8.37, 9.38], [8.21, 7.0, 1.85], [4.34, 3.61, 6.52], [5.62, 7.74, 8.36], [1.09, 6.13, 5.25], [10.22, 0.88, 1.95], [6.64, 6.81, 10.44], [5.89, 5.8, 3.18], [6.24, 0.83, 1.2], [2.77, 0.03, 3.45], [9.3, 6.07, 6.23], [7.95, 0.75, 6.59], [4.18, 9.97, 1.4], [4.64, 0.83, 7.01], [4.85, 5.9, 7.1], [6.29, 10.04, 7.97], [0.32, 10.22, 4.14], [8.29, 2.04, 0.96], [6.1, 2.87, 0.15], [2.37, 3.83, 5.21], [9.93, 5.29, 1.54], [5.87, 9.25, 10.35], [9.71, 6.97, 8.45], [10.27, 10.29, 6.37], [2.85, 7.38, 6.96], [9.76, 9.78, 8.51], [6.45, 2.32, 7.78], [3.61, 1.86, 4.75], [0.95, 5.69, 7.62], [9.62, 7.94, 4.62], [3.13, 5.7, 8.92], [9.47, 1.66, 4.94], [5.27, 0.59, 3.38], [0.92, 4.73, 3.31], [2.06, 0.94, 0.88], [6.08, 2.07, 5.17], [6.39, 3.14, 2.88], [4.94, 3.83, 8.82], [10.46, 1.91, 10.14], [7.43, 8.46, 3.58], [1.93, 3.48, 7.72], [9.31, 3.21, 2.82], [5.69, 7.66, 1.74], [1.9, 0.75, 8.64], [3.23, 6.79, 2.41], [9.83, 9.04, 2.36], [6.5, 9.97, 5.24], [7.5, 4.55, 1.31], [8.17, 3.4, 9.28], [0.24, 4.39, 9.53], [10.46, 3.9, 5.65], [6.51, 6.96, 5.33], [0.46, 8.06, 6.65], [3.83, 9.36, 8.48], [1.85, 8.2, 4.37], [3.87, 7.67, 10.45]], "Nb": [[8.5, 5.33, 3.95], [4.71, 5.13, 0.86], [9.97, 2.17, 7.74], [1.23, 2.18, 3.52], [7.79, 0.65, 9.57], [4.57, 0.98, 9.74], [1.53, 8.26, 9.06], [4.57, 8.6, 3.78], [4.02, 2.16, 1.96], [3.82, 5.99, 4.81], [7.24, 5.55, 7.81], [1.72, 5.9, 0.63], [8.12, 8.47, 6.74], [1.86, 8.82, 1.62], [7.86, 0.74, 3.23], [2.73, 3.23, 10.17], [2.46, 10.03, 6.17]]}}, "density": {"method": "The volume that VASP's r²SCAN gave after the learned potential's quench.", "known_error": "Against 31 measured amorphous metals it was 3% high on average, and its root-mean-square error in a change was 9%.", "g_per_cm3": 7.74}}